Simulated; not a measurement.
{"formula": "NaErS2", "space_group": "R-3m", "property": "Seebeck coefficient against doping and temperature", "of": {"carriers": "holes"}, "method": {"name": "Boltzmann equation at a constant relaxation time, on HSE06's bands without spin–orbit coupling, as our own script fitted them to its levels and r²SCAN's", "program": "Our DFT code and BoltzTraP2 26.3.1", "known_error": "In our only tests with gaps over 1 eV in r²SCAN, on three oxides and TiCoSb, whose gaps reach 2.2 eV, it fell short of all 14 measured coefficients, typically by a third. Those tests were with spin–orbit coupling."}, "notes": ["BoltzTraP2 interpolated the bands from 306 k-points that symmetry leaves distinct, and misses further points near the edges by about 3 meV.", "Each mass is that of one parabolic band with as many holes and the same conductivity or Seebeck coefficient.", "The values without an axis are for grains of all orientations side by side.", "While one sign of carrier conducts, the coefficient depends on how the relaxation time changes with energy, and not on its length. The second set of values has scattering in proportion to the density of states, which in doped crystals missed measurements by more, nearly always falling short, and sometimes had the wrong sign.", "Doping only moves the Fermi level in the static crystal's bands, which is crude at 10²¹ per cm³. Phonon drag and polarons are left out, and whether the crystal can be so doped or so heated isn't calculated.", "The remaining notes are on the crystal's structure and ground state.", "Er is calculated as trivalent, with its 4f electrons held in the core, so their moment and levels are left out. Its PAW file is pslibrary's, regenerated with an added f projector that was set by agreement with VASP.", "The gap in r²SCAN is usually too narrow, but the 4f levels that are left out, above all Pr's and Tb's, can really lie inside a wide gap, and make the real one narrower still."], "caution": "Some of these results are doubtful; see the notes after them.", "values": {"net_doping_per_cm3": [1e+18, 1e+19, 1e+20, 1e+21], "seebeck_coefficient_microvolt_per_K": {"300 K": [572, 375, 194, 84], "600 K": [693, 495, 303, 138], "900 K": [754, 556, 360, 177]}, "seebeck_coefficient_with_scattering_by_density_of_states_microvolt_per_K": {"300 K": [498, 302, 120, 49], "600 K": [608, 410, 220, 90], "900 K": [679, 481, 288, 126]}, "seebeck_coefficient_by_axis_microvolt_per_K": {"a": {"300 K": [568, 371, 188, 77], "600 K": [684, 487, 294, 133], "900 K": [749, 551, 355, 175]}, "c": {"300 K": [614, 419, 252, 114], "600 K": [749, 551, 355, 159], "900 K": [784, 586, 387, 186]}}, "conductivity_over_relaxation_time_1e18_per_ohm_m_s": {"300 K": [0.032, 0.32, 3.1, 23], "600 K": [0.026, 0.26, 2.6, 23], "900 K": [0.024, 0.24, 2.3, 22]}, "conductivity_over_relaxation_time_by_axis_1e18_per_ohm_m_s": {"a": {"300 K": [0.044, 0.44, 4.2, 29], "600 K": [0.034, 0.34, 3.3, 28], "900 K": [0.029, 0.29, 2.9, 26]}, "c": {"300 K": [0.0081, 0.081, 0.83, 13], "600 K": [0.011, 0.11, 1.1, 13], "900 K": [0.012, 0.12, 1.2, 12]}}, "fermi_level_below_the_valence_band_top_eV": {"300 K": [-0.11, -0.04, 0.03, 0.14], "600 K": [-0.28, -0.16, -0.04, 0.13], "900 K": [-0.48, -0.3, -0.12, 0.1]}, "conductivity_mass_in_electron_masses": {"300 K": [0.87, 0.88, 0.92, 1.2], "600 K": [1.1, 1.1, 1.1, 1.2], "900 K": [1.2, 1.2, 1.2, 1.3]}, "seebeck_mass_in_electron_masses": {"300 K": [1.8, 1.8, 2.0, 2.9], "600 K": [2.3, 2.4, 2.4, 2.7], "900 K": [2.5, 2.5, 2.5, 2.6]}, "highest_power_factor_over_relaxation_time_1e10_W_per_m_K2_s": {"300 K": 16, "600 K": 43, "900 K": 68}, "doping_at_that_power_factor_per_cm3": {"300 K": 8e+20, "600 K": 1e+21, "900 K": 1e+21}, "seebeck_coefficient_at_that_power_factor_microvolt_per_K": {"300 K": 91, "600 K": 141, "900 K": 177}, "with_a_coefficient_of_at_least_100_microvolt_per_K": {"highest_power_factor_over_relaxation_time_1e10_W_per_m_K2_s": {"300 K": 16}, "doping_at_that_power_factor_per_cm3": {"300 K": 7e+20}, "seebeck_coefficient_at_that_power_factor_microvolt_per_K": {"300 K": 100}}, "gap_of_these_bands_eV": 3.25}, "structure": {"cell": {"a": 3.931, "c": 19.821}, "sites": [["Na", "3a", 0, 0, 0], ["Er", "3b", 0, 0, 0.5], ["S", "6c", 0, 0, 0.2421]], "relaxed_in": "r²SCAN", "starting_structure": "a measured one from the Crystallography Open Database"}, "ground_state": {"method": "r²SCAN", "program": "our DFT code", "energy_above_hull_meV_per_atom": 0, "magnetic_order_without_4f_moments": "none"}, "notes_on_the_results": {"notes": ["The bands are r²SCAN's, corrected by a fit to HSE06's own levels at 58 k-points. Near the edges the fit misses a point that is left out of it by about 1 meV, on average.", "The bands have a gap of 3.25 eV, against a gap of 2.71 eV in r²SCAN. The 4f electrons of Er are held in the core. That leaves out their moments, which would scatter the carriers, and their levels, which may lie in the gap and trap them.", "Within 0.3 eV of their top, the valence bands have maxima at Γ (one valley, shared by 2 bands).", "These bands leave out spin–orbit coupling, which our DFT code can't give with the PAW files that we made to hold 4f in the core. It would change the coefficient wherever it splits or moves a band's edge, and may well split the holes', which several bands share. In VASP's r²SCAN, the bands have a gap of 2.66 eV with it, and a gap of 2.72 eV without.", "The highest power factor is sought among the dopings of 10¹⁷ to 10²¹ per cm³ that give the coefficient the carriers' own sign, and leave the Fermi level within 0.5 eV of the gap. At 900 K it is still rising at one of those limits. At 300 K its coefficient is under 100 μV/K in size, so the carriers' own conduction of heat would leave a poor thermoelectric.", "The remaining notes are on the crystal's structure and ground state.", "Learned potentials relaxed some other structures of this formula and put them higher, and DFT didn't calculate them, so one may still be lower."]}, "run_times": {"this_property": ["Our DFT code, r²SCAN single point with band energies, 5 runs (4 atoms, 108 k-points): from 6 s (bands at 18 k-points) to 13 s (bands at 169 k-points) on 4 vCPUs, summing to 43 s.", "Gaussian-process model of a hybrid's correction to the bands, 3 runs: 1 to 2 s each on 4 vCPUs (Intel Xeon), summing to 5 s.", "Our DFT code, HSE06 single point with band energies, 2 runs (4 atoms, 64 k-points, light settings): 63 s (bands at 20 k-points) and 83 s (bands at 28 k-points) on 16 vCPUs (AMD EPYC).", "BoltzTraP2, band interpolation and Boltzmann transport (4 atoms, 4 bands, 306 irreducible k-points): 8 s on 4 vCPUs (Intel Xeon).", "BoltzTraP2, band interpolation and search for valleys (4 atoms, 4 bands, 306 irreducible k-points): 6 s on 4 vCPUs (Intel Xeon).", "Together these used 43 vCPU-minutes."]}}